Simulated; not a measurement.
{"material": "amorphous Si₄₁H₃₂C₂₇ at 2.045 g/cm³", "nominal_atomic_percent": {"C": 27.0, "H": 32.0, "Si": 41.0}, "how_its_cells_were_made": "Learned potentials (NEPs) cooled 6 melts of about 129 atoms (starting temperature 3100 to 3500 K) at 6.7 to 29 K/ps, at the stated density. Of several coolings of each, the amorphous one of lowest energy was annealed by the learned potential PET-MAD. The amorphous ones were 1 from NEP89 and 5 from the NEP fitted to PBEsol. VASP, in r²SCAN+rVV10 without spin, then relaxed each glass's atoms at 0 K. Springs hindered gas molecules from forming while it was hot. The density is an input. So fast a quench leaves far more dangling bonds than a real film has, and the composition may really crystallise or unmix.", "caution": "Some of these results are doubtful; see the notes after them.", "remarks": ["Some of these results are doubtful; see the notes after them."], "cell": "Number 2 of 6. One cell's values scatter about the glass's.", "atoms_in_the_cell": {"C": 34, "H": 40, "Si": 52}, "structure": {"method": "A learned potential's quench, last relaxed in r²SCAN+rVV10 by our DFT code.", "cubic_cell_side_angstrom": 11.573, "positions_angstrom": {"C": [[1.37, 7.95, 2.42], [6.03, 8.04, 4.67], [6.8, 9.5, 6.93], [7.34, 2.36, 2.25], [2.21, 2.4, 6.48], [1.76, 5.11, 1.76], [4.26, 2.14, 4.78], [0.29, 5.74, 4.4], [4.37, 6.69, 2.42], [7.56, 7.45, 2.05], [7.24, 2.68, 5.42], [5.09, 0.84, 7.0], [4.6, 6.89, 7.26], [1.63, 2.84, 3.48], [8.53, 9.79, 4.26], [4.0, 9.54, 2.74], [9.08, 6.92, 4.41], [2.74, 7.88, 4.97], [7.07, 10.56, 1.61], [3.32, 4.99, 4.66], [5.02, 3.98, 7.05], [4.32, 3.58, 2.08], [6.43, 5.05, 4.07], [1.78, 2.27, 0.56], [3.36, 0.67, 2.38], [8.17, 4.73, 0.62], [7.42, 5.98, 6.82], [10.84, 3.15, 1.13], [6.23, 5.37, 9.68], [2.88, 11.0, 5.19], [10.27, 9.29, 2.33], [9.39, 3.97, 3.51], [10.46, 6.3, 1.72], [6.0, 11.44, 4.24]], "H": [[8.88, 7.29, 11.27], [4.42, 9.13, 9.01], [5.49, 10.72, 9.18], [10.93, 0.03, 7.94], [8.59, 8.38, 8.65], [4.72, 10.3, 0.14], [9.13, 0.15, 0.33], [8.95, 1.28, 7.21], [2.75, 7.23, 0.21], [2.11, 11.14, 0.11], [2.32, 0.4, 2.67], [8.0, 10.01, 10.62], [11.26, 0.96, 10.96], [3.51, 5.14, 9.08], [11.52, 3.16, 9.98], [6.97, 0.6, 10.9], [2.44, 7.83, 8.71], [0.18, 10.86, 5.94], [8.32, 4.05, 8.48], [1.74, 3.8, 8.79], [9.21, 0.71, 9.49], [3.33, 4.36, 11.16], [6.51, 8.13, 9.96], [3.96, 0.88, 11.09], [10.55, 10.3, 9.91], [1.68, 1.4, 9.01], [6.61, 2.4, 8.72], [9.56, 9.31, 6.61], [5.38, 1.54, 0.6], [7.29, 0.23, 8.17], [4.31, 7.17, 10.27], [11.45, 2.51, 7.88], [8.86, 6.26, 9.21], [1.3, 9.36, 6.7], [9.7, 7.41, 7.1], [2.16, 5.93, 6.89], [4.26, 2.44, 9.15], [11.53, 8.19, 0.03], [0.36, 4.92, 7.22], [0.2, 5.25, 11.1]], "Si": [[7.27, 6.82, 3.8], [10.17, 5.71, 3.47], [3.63, 3.54, 5.81], [2.88, 0.77, 0.52], [1.35, 2.55, 8.11], [0.01, 4.98, 0.98], [0.99, 11.35, 4.79], [4.68, 5.05, 3.28], [0.57, 2.11, 2.09], [7.8, 11.14, 11.57], [0.96, 7.57, 4.22], [11.23, 11.12, 2.81], [0.95, 2.09, 5.03], [6.84, 9.78, 5.02], [3.45, 2.33, 3.17], [10.38, 3.1, 4.98], [9.18, 6.38, 6.2], [7.55, 3.53, 3.76], [11.3, 7.99, 1.49], [5.28, 2.38, 8.06], [6.74, 4.34, 11.23], [8.76, 6.44, 0.92], [7.24, 0.48, 2.83], [9.15, 0.01, 4.07], [0.13, 2.36, 11.21], [7.79, 5.44, 8.61], [1.68, 4.71, 3.63], [4.78, 5.33, 8.35], [2.68, 9.36, 6.14], [9.86, 11.11, 8.86], [6.06, 11.04, 7.85], [4.3, 8.02, 3.77], [11.08, 5.03, 6.02], [3.44, 0.99, 6.06], [5.81, 7.41, 1.29], [3.22, 6.38, 5.95], [5.84, 1.41, 5.33], [5.34, 9.69, 1.36], [6.2, 7.58, 6.53], [2.09, 9.64, 2.23], [2.83, 3.84, 0.89], [6.54, 4.46, 5.95], [8.56, 9.51, 7.7], [4.16, 11.11, 3.67], [5.76, 6.99, 10.56], [8.31, 9.29, 2.38], [9.02, 3.41, 1.69], [10.01, 8.59, 4.17], [2.61, 6.76, 1.62], [8.8, 1.68, 5.79], [5.83, 2.81, 1.2], [3.66, 8.35, 8.03]]}}, "density": {"method": "It's an input.", "g_per_cm3": 2.05}, "pressure": {"method": "The static pressure at that density, in r²SCAN+rVV10 by our DFT code.", "known_error": "It was within 1.5 GPa of VASP's in 19 films. It depends on the quench, and isn't a prediction of a deposited film's stress.", "gpa": -3.1}, "thermal_conductivity": {"method": "Calculated by the harmonic theory of Allen and Feldman, in r²SCAN+rVV10 without spin, by our plane-wave PAW DFT code. That relaxed the cell's atoms again at its volume, to 0.003 eV/Å, and found its force constants by perturbation theory, at 500 eV and the k-point (¼, ¼, ¼). They were interpolated to 4×4×4 wavevectors, with the long-ranged forces of the Born charges. A mode's diffusivity sums its couplings to the others by the heat flux, and we gave that sum's delta function a Gaussian's standard deviation of 1.6 meV, which is four spacings of the lower half of the modes. The modes have Bose–Einstein statistics, and the structure is frozen at every temperature. Anharmonicity, the long free paths of sound waves, any electrons' heat and a film's interfaces are left out.", "known_error": "It failed its check, and can read far too low. For 17 films of silicon nitride, silicon and carbon at room temperature, it gave a median 0.7 of the measured value, and 0.4 to 1.0 for eight in ten. It told them apart no better than one constant does. Hydrogenated silicon came out at a third of the measured value, and a bulk diamond-like carbon at under a tenth. Three carbon films read 0.8 to 1.5 at room temperature, and 0.4 to 0.9 at 100 K.", "cautions": ["Some of these results are doubtful; see the notes after them."], "at_300_k_w_per_m_k": 0.678, "along_x_y_and_z_at_300_k_w_per_m_k": [0.769, 0.861, 0.404], "by_temperature_w_per_m_k": {"100 K": 0.305, "150 K": 0.446, "200 K": 0.548, "250 K": 0.622, "300 K": 0.678, "400 K": 0.751, "500 K": 0.795, "600 K": 0.822}, "notes_on_the_results": {"cautions": ["In this cell, halving or doubling the Gaussian changes the value at 100 K by 15%."]}}, "dielectric_response": {"method": "Perturbation theory in r²SCAN+rVV10 by our DFT code, on a shifted 2×2×2 mesh, with the ions' part from the harmonic modes at Γ. One soft mode can dominate that part in a cell.", "known_error": "These weren't checked against measurements, and defect levels in a quenched cell's gap can inflate them. In 16 cells the electronic constant was a median 7% above that of a method in VASP, and the static one 11%.", "electronic_dielectric_constant": 5.77, "static_dielectric_constant": 8.06, "mean_born_charges_e": {"C": -2.4, "H": -0.47, "Si": 1.92}}, "notes_on_the_results": {"caution": ["Some or all of this glass's cells have partly unmixed, into domains about as wide as a cell. So the values can depend on the cell's size, and needn't be a uniform glass's."], "remarks": ["The cells together hold free molecules, which a real film might lose: 2 CH4."]}, "run_times": ["r²SCAN+rVV10 relaxation, perturbation theory with a field and Allen–Feldman sums in our DFT code (126 atoms): 925 s on 16 vCPUs (AMD EPYC)."]}